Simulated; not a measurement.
{"material": "amorphous SiO₂/largely crystalline HfO₂ with an oxide layer of 75% In and 25% Ca", "family": "dipole layers between amorphous silica and largely crystalline hafnia", "design": {"dopant": "Ca", "codopant": "In", "share": 75}, "added_cations_1e14_per_cm2": {"Ca": 1.81, "In": 5.44}, "method": "Learned potentials made this structure. NEP89 quenched the two films, and PET-MAD relaxed them, and then, with every mass set to 25 u, melted the middle of the stack at 5000 K, held it at 3200 K for 4.5 ps, cooled it to 1400 K in 9 ps and then to 100 K, and relaxed it. r²SCAN at 500 eV (PAW, Γ point, dipole correction) then relaxed it for up to 12 steps, towards 0.12 eV/Å. Atoms tagged 0 stayed where the potentials put them, and those tagged 2 moved as one body. The undoped stacks' and crystalline oxides' values were calculated beforehand in the DFT code, with the same PAW files. A threshold shift is the vacuum step of a blank, which is the same stack with a layer of HfO₂, less this stack's.", "check_against_measurements": "This method missed its check: for six elements, differences between mean shifts were 0.32 V off, where 0.25 was allowed and predicting no change gives 0.44. That supports a large change's direction, and not its size. The other quantities are unchecked. No measured shift was compared for Ca. No measured shift was compared for In.", "limits": "There is no silicon channel, gate metal or fixed charge, and the layer was put at the interface by hand. The potentials have no explicit long-range electrostatics. PET-MAD's energies favour large dipoles more than r²SCAN's do, so it probably exaggerates differences between layers. The slab's free faces can set its gap. The melt's height is fixed by an assumed volume for each oxide, which the added thickness mostly repeats.", "note": "This is one small glass. Its step scatters from glass to glass by 0.6 to 1.2 V, depending on the layer, so only the mean of many is a prediction. A state's shares are as the DFT code divides it among the atoms, and another division would give other shares.", "zero_of_the_shifts": "The blank only adds HfO₂ to HfO₂, which should shift nothing, yet its vacuum step lies 0.26 ± 0.05 V from that of the stack with no layer, for an unknown cause. So the zero of these shifts is unsure by about that much, and those from the blank were mostly more negative than the measured ones.", "threshold_shift_of_all_cells_V": {"mean": -0.485, "standard_error": 0.079, "cells": 127, "mean_from_the_stack_with_no_layer": -0.219}, "r2SCAN": {"vacuum_step_hafnia_less_silica_eV": -2.123, "slab_gap_eV": 2.943, "highest_filled_state_shares": {"O": 0.94, "Si": 0.04, "Hf": 0.0, "Ca": 0.01, "In": 0.0}, "lowest_empty_state_shares": {"O": 0.54, "Si": 0.04, "Hf": 0.07, "Ca": 0.01, "In": 0.34}, "threshold_shift_V": 1.033, "largest_force_left_eV_per_angstrom": 0.106, "dopants": {"Ca": {"effective_coordination_number": 5.34, "oxygen_bond_angstrom": 2.43, "share_of_its_oxygens_on_Si": 0.6, "share_of_its_oxygens_on_Hf": 0.5}, "In": {"effective_coordination_number": 4.9, "oxygen_bond_angstrom": 2.136, "share_of_its_oxygens_on_Si": 0.44, "share_of_its_oxygens_on_Hf": 0.59}}, "Si_O_Si_bridges": 41, "oxygens_on_one_Si": 14, "O_O_bonds": 0}, "structure_from_the_learned_potentials": {"cell_angstrom": [10.5, 10.5, 29.0], "elements": "O O O Si O O Si Si O O O O O O Si O O Si Si O O O Si O O Si Si Si Si O O O Si Si O O O O O O O O O Si O Si O O O O O O Si Si Si O Si O Si O Si O O Si O Si Si O O O O O O O Hf Hf O O O Hf O O O Hf O Hf Hf O O O O Hf O Hf O O Hf O Hf O Hf O O Hf O Hf O O O O O O Hf O O O O Hf Hf Hf O O O O O Hf O Hf O O O Hf Hf Hf O O Hf O Hf O O O O O O O Ca O O O O O In O In Ca In In O O In In O", "tags": "0101010001001100011110011111000000101000011100110011001110000000111100112121111221111222211111112111122221221222211122112221111212112112212211211111111111111111111", "positions_angstrom": [[1.491, 1.993, 8.869], [2.029, 4.4, 10.015], [9.067, 2.102, 5.363], [8.847, 8.532, 15.88], [9.126, 8.83, 7.521], [1.818, 2.932, 12.695], [10.117, 4.784, 8.245], [3.852, 3.66, 6.532], [1.049, 8.034, 7.587], [4.616, 8.238, 10.476], [8.272, 7.332, 5.52], [5.706, 0.946, 8.09], [7.339, 2.15, 9.851], [0.522, 10.068, 9.048], [5.2, 6.271, 7.147], [8.322, 10.027, 5.325], [3.523, 3.583, 8.092], [0.698, 0.957, 9.834], [2.055, 5.694, 10.956], [5.589, 6.744, 12.712], [7.134, 8.213, 11.296], [2.605, 4.09, 5.62], [10.39, 8.672, 8.523], [1.458, 0.626, 11.257], [8.536, 6.051, 12.175], [8.484, 2.15, 11.033], [5.604, 8.083, 11.757], [9.522, 5.107, 11.375], [1.323, 4.971, 5.994], [8.034, 4.657, 5.717], [4.728, 7.453, 6.141], [4.507, 6.543, 8.594], [7.152, 0.854, 8.841], [3.943, 8.838, 6.437], [2.35, 7.058, 10.031], [4.949, 4.838, 6.442], [9.749, 4.924, 9.784], [9.481, 3.463, 7.541], [6.614, 1.457, 5.644], [8.233, 0.871, 7.622], [0.058, 4.29, 5.255], [7.644, 10.084, 9.746], [0.954, 6.396, 14.636], [3.673, 7.743, 9.262], [1.112, 4.947, 7.622], [1.286, 8.006, 5.975], [9.792, 1.582, 10.293], [3.685, 2.448, 10.51], [4.82, 10.1, 6.01], [6.773, 6.34, 7.408], [8.967, 3.586, 11.758], [9.544, 8.073, 9.809], [9.26, 3.594, 5.924], [5.319, 1.043, 6.5], [2.736, 3.04, 9.398], [2.342, 8.757, 13.087], [1.819, 1.351, 12.66], [9.29, 6.03, 7.605], [9.034, 8.709, 5.896], [0.013, 8.662, 5.247], [8.076, 6.075, 6.524], [2.578, 8.879, 5.586], [1.52, 6.485, 5.497], [8.101, 0.973, 5.999], [7.541, 9.15, 16.662], [3.613, 9.729, 13.421], [8.43, 8.968, 10.677], [4.996, 9.253, 12.737], [3.565, 8.89, 8.016], [4.25, 2.17, 6.104], [3.321, 0.815, 13.103], [7.888, 1.435, 12.345], [6.891, 5.34, 23.047], [6.253, 3.883, 17.03], [4.179, 5.578, 23.147], [6.275, 5.889, 17.422], [1.958, 3.92, 19.548], [0.781, 0.731, 13.762], [9.598, 3.474, 18.686], [4.296, 1.675, 23.186], [8.203, 0.226, 23.189], [3.025, 5.545, 12.243], [7.313, 4.22, 19.89], [8.356, 8.558, 19.333], [3.504, 4.364, 14.592], [6.96, 7.268, 22.36], [1.397, 3.534, 21.578], [5.257, 7.29, 23.58], [10.477, 3.458, 23.166], [10.1, 7.466, 19.488], [9.602, 9.599, 14.925], [8.226, 3.275, 17.025], [4.587, 9.828, 18.022], [3.412, 0.114, 16.583], [8.375, 1.253, 20.817], [4.701, 6.547, 18.486], [9.553, 9.048, 22.982], [8.409, 4.534, 14.89], [2.708, 5.812, 18.628], [2.451, 7.843, 18.099], [9.727, 1.346, 19.215], [8.019, 8.026, 23.753], [8.306, 6.15, 21.216], [9.169, 5.077, 22.74], [5.686, 1.924, 21.753], [1.477, 3.427, 17.436], [2.71, 2.084, 22.105], [4.889, 5.365, 21.332], [2.793, 2.06, 16.342], [2.325, 4.99, 22.584], [2.974, 10.467, 23.346], [8.478, 8.981, 21.272], [6.381, 3.846, 21.598], [0.899, 5.504, 17.636], [3.369, 9.541, 21.011], [1.044, 10.366, 19.656], [10.252, 6.737, 23.226], [4.168, 8.904, 22.816], [10.105, 5.823, 15.945], [6.535, 0.142, 17.604], [4.626, 3.625, 23.661], [5.487, 10.485, 23.306], [8.014, 3.265, 22.645], [2.627, 6.753, 20.371], [0.366, 1.726, 17.548], [8.971, 5.372, 19.444], [5.781, 3.114, 14.215], [9.38, 1.769, 22.523], [0.57, 5.586, 11.795], [0.201, 0.32, 23.134], [7.392, 6.934, 18.834], [4.56, 3.239, 15.892], [6.823, 0.085, 21.681], [0.77, 8.854, 18.286], [8.476, 5.326, 17.372], [2.872, 7.318, 23.042], [1.682, 0.188, 21.613], [9.391, 9.994, 18.392], [1.289, 6.795, 21.835], [5.794, 8.739, 21.413], [0.313, 1.862, 20.985], [10.471, 5.052, 21.072], [0.831, 8.764, 21.949], [6.804, 9.989, 19.48], [8.699, 1.909, 15.592], [5.858, 6.355, 15.583], [4.212, 3.354, 12.412], [3.417, 4.351, 17.336], [3.88, 9.551, 15.021], [0.473, 3.883, 15.716], [7.808, 1.625, 18.118], [5.261, 1.276, 16.492], [1.558, 4.616, 13.799], [9.321, 9.505, 11.902], [7.263, 6.088, 13.853], [3.855, 6.646, 14.226], [4.13, 8.36, 19.478], [7.798, 2.734, 13.881], [9.962, 7.862, 16.89], [8.593, 7.192, 15.018], [0.318, 9.198, 13.15], [0.028, 0.842, 15.703], [1.477, 10.005, 16.696]]}, "structure_after_r2SCAN": {"cell_angstrom": [10.5, 10.5, 29.0], "elements": "O O O Si O O Si Si O O O O O O Si O O Si Si O O O Si O O Si Si Si Si O O O Si Si O O O O O O O O O Si O Si O O O O O O Si Si Si O Si O Si O Si O O Si O Si Si O O O O O O O Hf Hf O O O Hf O O O Hf O Hf Hf O O O O Hf O Hf O O Hf O Hf O Hf O O Hf O Hf O O O O O O Hf O O O O Hf Hf Hf O O O O O Hf O Hf O O O Hf Hf Hf O O Hf O Hf O O O O O O O Ca O O O O O In O In Ca In In O O In In O", "tags": "0101010001001100011110011111000000101000011100110011001110000000111100112121111221111222211111112111122221221222211122112221111212112112212211211111111111111111111", "positions_angstrom": [[1.491, 1.993, 8.869], [1.985, 4.448, 9.958], [9.067, 2.102, 5.363], [8.953, 8.768, 15.572], [9.126, 8.83, 7.521], [1.941, 3.108, 12.547], [10.117, 4.784, 8.245], [3.852, 3.66, 6.532], [1.049, 8.034, 7.587], [4.611, 8.246, 10.454], [8.272, 7.332, 5.52], [5.706, 0.946, 8.09], [7.375, 2.164, 9.825], [0.552, 10.047, 9.054], [5.2, 6.271, 7.147], [8.322, 10.027, 5.325], [3.523, 3.583, 8.092], [0.731, 0.938, 9.816], [2.0, 5.782, 10.843], [5.55, 6.903, 12.712], [7.2, 8.159, 11.21], [2.605, 4.09, 5.62], [10.39, 8.672, 8.523], [1.574, 0.659, 11.201], [8.41, 5.921, 12.114], [8.513, 2.096, 11.007], [5.67, 8.163, 11.684], [9.503, 5.09, 11.346], [1.323, 4.971, 5.994], [8.034, 4.657, 5.717], [4.728, 7.453, 6.141], [4.507, 6.543, 8.594], [7.152, 0.854, 8.841], [3.943, 8.838, 6.437], [2.29, 7.132, 9.925], [4.949, 4.838, 6.442], [9.706, 4.874, 9.768], [9.481, 3.463, 7.541], [6.614, 1.457, 5.644], [8.233, 0.871, 7.622], [0.058, 4.29, 5.255], [7.659, 10.091, 9.739], [1.169, 6.695, 14.405], [3.675, 7.761, 9.238], [1.112, 4.947, 7.622], [1.286, 8.006, 5.975], [9.818, 1.522, 10.284], [3.652, 2.528, 10.521], [4.82, 10.1, 6.01], [6.773, 6.34, 7.408], [9.096, 3.515, 11.757], [9.569, 8.041, 9.793], [9.26, 3.594, 5.924], [5.319, 1.043, 6.5], [2.704, 3.072, 9.381], [2.59, 8.95, 12.926], [2.045, 1.534, 12.504], [9.29, 6.03, 7.605], [9.034, 8.709, 5.896], [0.013, 8.662, 5.247], [8.076, 6.075, 6.524], [2.578, 8.879, 5.586], [1.52, 6.485, 5.497], [8.101, 0.973, 5.999], [7.712, 9.465, 16.4], [3.856, 9.94, 13.241], [8.476, 8.971, 10.644], [5.23, 9.499, 12.527], [3.565, 8.89, 8.016], [4.25, 2.17, 6.104], [3.543, 1.028, 12.973], [7.867, 1.448, 12.318], [7.108, 5.714, 22.72], [6.526, 4.091, 16.842], [4.395, 5.951, 22.819], [6.452, 6.079, 17.396], [2.198, 4.282, 19.247], [1.03, 0.902, 13.627], [9.829, 3.825, 18.462], [4.512, 2.048, 22.859], [8.419, 0.599, 22.861], [3.02, 5.721, 12.085], [7.443, 4.672, 19.525], [8.55, 8.959, 18.982], [3.633, 4.608, 14.376], [7.177, 7.641, 22.033], [1.613, 3.907, 21.25], [5.474, 7.664, 23.252], [10.693, 3.831, 22.839], [10.306, 7.823, 19.176], [9.748, 9.818, 14.643], [8.511, 3.614, 16.751], [4.783, 10.337, 17.745], [3.634, 0.497, 16.267], [8.586, 1.619, 20.504], [4.92, 6.944, 18.332], [9.77, 9.421, 22.654], [8.687, 4.721, 14.808], [2.924, 6.203, 18.33], [2.699, 8.21, 17.733], [9.945, 1.69, 18.912], [8.236, 8.399, 23.426], [8.522, 6.524, 20.888], [9.386, 5.451, 22.413], [5.903, 2.298, 21.426], [1.708, 3.762, 17.195], [2.926, 2.457, 21.777], [5.106, 5.738, 21.004], [3.066, 2.462, 16.198], [2.541, 5.363, 22.256], [3.19, 10.84, 23.018], [8.695, 9.354, 20.944], [6.597, 4.219, 21.271], [1.113, 5.863, 17.361], [3.596, 9.946, 20.682], [1.249, 10.697, 19.338], [10.469, 7.111, 22.899], [4.385, 9.278, 22.489], [10.252, 6.153, 15.678], [6.766, 0.55, 17.231], [4.843, 3.998, 23.334], [5.703, 10.858, 22.979], [8.23, 3.638, 22.318], [2.801, 7.173, 20.041], [0.559, 2.094, 17.245], [9.247, 5.784, 19.144], [6.108, 3.851, 13.923], [9.597, 2.143, 22.196], [0.532, 5.664, 11.715], [0.418, 0.693, 22.806], [7.616, 7.314, 18.555], [4.812, 3.657, 15.676], [7.039, 0.458, 21.353], [0.985, 9.178, 17.964], [8.683, 5.669, 17.141], [3.089, 7.691, 22.715], [1.899, 0.561, 21.286], [9.644, 10.343, 18.019], [1.505, 7.168, 21.507], [6.01, 9.112, 21.086], [0.538, 2.23, 20.662], [10.702, 5.429, 20.757], [1.047, 9.137, 21.622], [7.017, 10.362, 19.127], [8.827, 2.094, 15.372], [5.916, 6.455, 15.564], [4.365, 3.775, 12.197], [3.736, 4.775, 17.089], [4.122, 9.748, 14.838], [0.654, 4.196, 15.508], [8.057, 1.952, 17.846], [5.509, 1.631, 16.017], [1.656, 4.791, 13.645], [9.4, 9.545, 11.825], [7.186, 6.052, 13.841], [3.772, 6.961, 14.158], [4.369, 8.797, 19.142], [7.98, 2.954, 13.684], [10.113, 8.157, 16.59], [8.643, 7.4, 14.774], [0.545, 9.398, 12.94], [0.14, 1.043, 15.49], [1.704, 10.354, 16.413]]}, "run_times": ["melt and quench of 2 cells with the learned potential PET-MAD, 64 runs (163 atoms): 2,152 to 5,158 s each on 4 vCPUs (AMD EPYC, Intel Xeon).", "r²SCAN relaxation, 127 runs (163 atoms): 127 to 1,056 s each on 16 vCPUs (AMD EPYC, Intel Xeon).", "HSE06 single point, 4 runs (163 atoms): 449 to 488 s each on 16 vCPUs (AMD EPYC)."]}